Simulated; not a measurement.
{"formula": "KNa2SbBr6", "space_group": "R3", "property": "electric field gradients and quadrupole couplings", "method": {"name": "r²SCAN+rVV10", "program": "dft", "known_error": "In our tests on 74 crystals, 83 quadrupole couplings of various elements lay typically 10% from the measured ones, and within 25% four times in five, though small ones can be far off."}, "notes": ["The gradients are for atoms at rest. Vzz is the tensor's principal value of largest size. A coupling is the size of eQVzz/h, for the isotope's tabulated quadrupole moment Q (Stone, IAEA, INDC(NDS)-0833, 2021). A site's number counts its element's sites in the structure's order.", "Spin–orbit coupling is left out, which can move the gradients at and beside Sb. In our tests it moved some heavy elements' by next to nothing, and Bi's in Bi₂Se₃ by over half.", "The remaining notes are on the crystal's structure and ground state.", "The gap of a halide in r²SCAN+rVV10 is typically 25 to 35% too narrow, by our tests.", "With spin–orbit coupling a gap in r²SCAN+rVV10 is usually too narrow, so it needn't be nearer the real one than the gap without."], "values": {"sites": {"K": {"Vzz_1e21_V_per_m2": 0.54, "asymmetry": 0.0, "isotope": "39K", "quadrupole_coupling_size_MHz": 0.789, "highest_NQR_line_MHz": 0.394}, "Na1": {"Vzz_1e21_V_per_m2": 0.163, "asymmetry": 0.0, "isotope": "23Na", "quadrupole_coupling_size_MHz": 0.411, "highest_NQR_line_MHz": 0.206}, "Na2": {"Vzz_1e21_V_per_m2": 0.083, "asymmetry": 0.0, "isotope": "23Na", "quadrupole_coupling_size_MHz": 0.208, "highest_NQR_line_MHz": 0.104}, "Sb": {"Vzz_1e21_V_per_m2": -1.32, "asymmetry": 0.0, "isotope": "121Sb", "quadrupole_coupling_size_MHz": 17.3, "highest_NQR_line_MHz": 5.19}, "Br1": {"Vzz_1e21_V_per_m2": 21.1, "asymmetry": 0.29, "Vzz_axis": "towards a neighbouring Sb", "isotope": "79Br", "quadrupole_coupling_size_MHz": 157, "highest_NQR_line_MHz": 79.8}, "Br2": {"Vzz_1e21_V_per_m2": 25.1, "asymmetry": 0.22, "Vzz_axis": "towards a neighbouring Sb", "isotope": "79Br", "quadrupole_coupling_size_MHz": 188, "highest_NQR_line_MHz": 94.5}}}, "structure": {"cell": {"a": 7.455, "c": 20.129}, "sites": [["K", "3a", 0, 0, 0], ["Na", "3a", 0, 0, 0.1941], ["Na", "3a", 0, 0, 0.7127], ["Sb", "3a", 0, 0, 0.5194], ["Br", "9b", 0.01, 0.332, 0.1119], ["Br", "9b", 0.0708, 0.715, 0.273]], "relaxed_in": "r²SCAN+rVV10", "starting_structure": "a calculated one from the Alexandria database"}, "ground_state": {"method": "r²SCAN+rVV10", "program": "dft", "energy_above_hull_meV_per_atom": 35, "magnetic_order": "none"}, "notes_on_the_results": {"notes": ["By Löwdin's projections, Br1's p orbital along the axis of Vzz holds 1.71 electrons, and the two across it 1.93 each on average; Br2's p orbital along the axis of Vzz holds 1.66 electrons, and the two across it 1.93 each on average. These counts move charge from anions to cations, so they compare only between sites with like neighbours, and to about 0.03 electron. In our tests such counts followed large changes of a gradient, but not always those of about 10%."]}, "run_times": {"this_property": ["r²SCAN+rVV10 single point with electric field gradients (10 atoms, 5×5×5 k-mesh): 50 s on 4 vCPUs (Intel Xeon).", "r²SCAN+rVV10 single point (10 atoms, 5×5×5 k-mesh): 79 s on 4 vCPUs (Intel Xeon).", "Together these used 8.6 vCPU-minutes."]}}